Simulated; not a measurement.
{"formula": "NaHg2O2I", "space_group": "P6_222", "property": "large polarons", "method": {"name": "r²SCAN, by Fröhlich's model and Feynman's solution of it, from the band masses, the Born charges and the vibrations at Γ", "program": "dft", "known_error": "In our tests on six simple semiconductors and halides, the electrons' coupling lay within 20% of the value that follows from measurements in five (listed by Devreese, arXiv:cond-mat/0004497) and was half of it in CuCl (whose measured phonon we took from memory), and holes, edges of d or f bands and compounds of Pb, Bi or Po weren't tested."}, "notes": ["Spin–orbit coupling is left out. Where an edge is made of the levels of Hg or I, other than s levels, it can change that carrier's mass severalfold, and the other values change with the mass.", "Masses are in electron masses, at the polar phonons' energy from each band edge, and α is the Fröhlich coupling. The model leaves out short-range forces, which can trap a carrier whatever its α.", "The remaining notes are on the crystal's structure and ground state.", "The gap in r²SCAN is typically 20 to 30% too narrow, by our tests.", "With spin–orbit coupling a gap in r²SCAN is usually too narrow, so it needn't be nearer the real one than the gap without."], "caution": "Some of these results are doubtful; see the notes after them.", "values": {"electron_frohlich_coupling": 1.93, "electron_polaron_binding_meV": 41, "electron_polaron_mass_m_e": 0.64, "hole_frohlich_coupling": null, "hole_polaron_binding_meV": null, "hole_polaron_mass_m_e": null, "mean_longitudinal_polar_phonon_meV": 21}, "structure": {"cell": {"a": 6.692, "c": 10.117}, "sites": [["Na", "3a", 0, 0, 0], ["Hg", "6f", 0.5, 0, 0.167], ["O", "6j", 0.1497, 0.2994, 0.5], ["I", "3d", 0.5, 0, 0.5]], "relaxed_in": "r²SCAN", "starting_structure": "a measured one from the Crystallography Open Database"}, "ground_state": {"method": "r²SCAN", "program": "dft", "energy_above_hull_meV_per_atom": 0, "magnetic_order": "none"}, "notes_on_the_results": {"notes": ["ε∞ is 4.85 and ε₀ is 9.57, and 1/ε∞ − 1/ε₀, as a mean over directions, is 0.102. The longitudinal polar modes that screen most lie between 9 and 77 meV. One mean stands for them only roughly.", "Electrons, at Γ: the conductivity mass is 0.43, and α uses ⟨√m⟩² = 0.46. Summed over the polar modes, α is 1.93, and with a mean phonon of 21 meV the length √(ħ/2mω) is 20.0 Å. The polaron is bound by 41.3 meV, and its mass is 0.64.", "Holes, at M: the conductivity mass is 1.0, and α uses ⟨√m⟩² = 1.8. Summed over the polar modes, α is 3.87, and with a mean phonon of 21 meV the length √(ħ/2mω) is 10.2 Å. The polaron is bound by 84.4 meV, and its mass is 8.4. With the band's anisotropy, the coupling is taken to add to the polaron's mass as α = 6.28 would in a round band. By direction and band, the masses run from about 0.37 to 14 or more, so one mass stands for them only roughly. The polaron's mass is unsure, since at so strong a coupling it rises steeply with any error in α, and the carrier may trap itself. None of these numbers for the holes counts as a value, since in r²SCAN another valley at K, or a flat stretch of the band, lies within 0.05 eV of their edge, and the model leaves that out.", "The lowest vibration at Γ, at 19 cm⁻¹, is too near zero to tell whether the crystal would distort."]}, "run_times": {"this_property": ["r²SCAN DFPT Γ-point phonons, permittivity and Born charges with their ground state (18 atoms, 48 k-points, further k-points of its own for the field's response): 78 s on 16 vCPUs (AMD EPYC).", "r²SCAN single point with band energies, 2 runs (18 atoms, 48 k-points): 16 s (bands at 42 k-points) and 22 s (bands at 49 k-points) on 16 vCPUs (AMD EPYC).", "r²SCAN single point with band energies, 3 runs (18 atoms, 48 k-points, bands at 3 k-points): 15 to 16 s each on 4 vCPUs (AMD EPYC), summing to 46 s.", "Together these used 34 vCPU-minutes."]}}